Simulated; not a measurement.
{"material": "V₃Si on O-terminated diamond(111)", "family": "contacts to diamond", "design": {"semiconductor": "diamond", "face": "(111)", "contact": "V3Si", "termination": "O"}, "name": "V₃Si on O-terminated diamond(111)", "semiconductor": "diamond", "semiconductor_face": "(111)", "contact": "V3Si", "contact_structure": "A15", "contact_space_group": "Pm-3n", "spin": "none, so any magnetic order is left out", "terminating_element": "O", "segregated_element": null, "method": "Periodic cells of alternating semiconductor and contact, each with two interfaces and its own orientation of the contact, which takes the strain. The learned potential PET-MAD chose each cell's endings and arrangement. Our DFT code then relaxed all but the semiconductor's middle in r²SCAN (PAW, 480 eV). A barrier joins r²SCAN's Fermi level to the bulk's HSE06 band edges through the electrostatic potential in that middle, with spin–orbit coupling in the valence edge. It and the interface energy are means of the cell's two interfaces. The interface energy is against the bulk semiconductor and the strained contact, whose strain energy is the learned potential's, at the chemical potentials given, which are in the middle of any range that is left free, and against the pure element for any added atoms. That with no reservoir has each cell at the potentials that favour it least, of those that the two crystals allow. A relaxation has settled once its forces are under 0.12 eV/Å and the next step promises under 0.03 eV, or once they are under 0.35 eV/Å and two steps have gained under 0.03 eV.", "check_against_measurements": {"summary": "This method failed its comparison with measurements on such contacts. Against published hole barriers of 38 contacts on bare or terminated diamond, it was 0.62 eV off (root mean square), and 0.31 eV too high on average. The difference between two contacts or terminations was 0.66 eV off, which ties with the 0.67 eV of predicting none. Compounds and interface energies are unchecked. That comparison came before terminated faces were made to keep their order, and a rerun of most of those cases was no better. The calculated gap is 5.30 eV, against a measured 5.47 (as quoted by Baumann and Nemanich, Journal of Applied Physics 83, 2072, 1998). So these values are this method's, and aren't known to be a real contact's.", "properties": {}}, "notes": ["the interface energy includes the added atoms' binding, against their own gas or crystal, so it can be negative", "every interface is clean and at 0 K; the search lets the outer 3 to 4 Å of each crystal mix, which for a reactive metal can take up most or all of the contact, as that may be only 11 Å thick", "the search is short and can miss the lowest arrangement, and the barriers have no image lowering or band bending", "the k-mesh is shifted to leave out the zone's centre, so states at a band's very edge aren't sampled; a negative barrier means that the Fermi level lies in the band, and its size is rough", "VASP supplied the band edges' small steps from the k-mesh to the true extrema, and the spin–orbit shift", "each face has one terminating atom for each of its outer atoms, and the search favoured arrangements that keep that layer on it under the contact"], "electron_barrier_eV": 3.38, "hole_barrier_eV": 1.91, "hse06_band_gap_eV": 5.3, "interface_energy_J_per_m2": -4.51, "interface_energy_with_no_reservoir_J_per_m2": -4.3, "values_are": "means over the cells", "cells_without_a_result": 0, "barrier_standard_error_eV": 0.37, "barrier_standard_error_is": "from the 0.52 eV by which such a contact's cells usually scatter", "chemical_potentials_against_the_elements_eV": {"C": 0.0, "V": -0.34, "Si": -1.01}, "cells": [{"contact_face": "(111)", "contact_strains_percent": [0.7, 0.7], "area_angstrom2": 38.4, "formula": "C126O14Si11V30", "electron_barrier_eV": 3.34, "hole_barrier_eV": 1.96, "interface_energy_J_per_m2": -4.49, "k_mesh": [6, 6, 1], "largest_force_eV_per_angstrom": 0.248, "relaxation_settled": true, "thickest_mixed_layer_angstrom": 0.0, "contact_atoms": 41, "contact_atoms_over_3.6_angstrom_from_the_semiconductors": 33, "structure_from_the_learned_potential": {"lattice_angstrom": [[-1.259, 6.541, 0.0], [-5.035, -4.361, 0.0], [-2.526, -0.009, 34.875]], "species": ["Si", "V", "V", "V", "Si", "V", "V", "V", "Si", "O", "O", "O", "O", "O", "O", "O", "C", "C", "C", "C", "C", "C", "C", "C", "C", "C", "C", "C", "C", "C", "C", "C", "C", "C", "C", "C", "C", "C", "C", "C", "C", "C", "C", "C", "C", "C", "C", "C", "C", "C", "C", "C", "C", "C", "C", "C", "C", "C", "C", "C", "C", "C", "C", "C", "C", "C", "C", "C", "C", "C", "C", "C", "C", "C", "C", "C", "C", "C", "C", "C", "C", "C", "C", "C", "C", "C", "C", "C", "C", "C", "C", "C", "C", "C", "C", "C", "C", "C", "C", "C", "C", "C", "C", "C", "C", "C", "C", "C", "C", "C", "C", "C", "C", "C", "C", "C", "C", "C", "C", "C", "C", "C", "C", "C", "C", "C", "C", "C", "C", "C", "C", "C", "C", "C", "C", "C", "C", "C", "C", "C", "C", "C", "O", "O", "O", "O", "O", "O", "O", "Si", "V", "V", "V", "Si", "V", "V", "V", "Si", "V", "V", "V", "Si", "V", "V", "V", "Si", "V", "V", "V", "Si", "V", "V", "V", "Si", "V", "V", "V", "Si", "V", "V", "V"], "cartesian_positions_angstrom": [[-5.031, 2.911, -13.335], [-5.097, 0.4, -12.824], [-0.879, 2.044, -12.823], [-2.818, 4.108, -12.819], [-2.514, 0.0, -12.348], [-0.135, 0.036, -11.188], [-3.728, 2.047, -11.188], [-3.678, -2.07, -11.184], [-1.259, 3.637, -10.803], [-5.028, 2.908, -9.938], [-2.546, -1.462, -9.878], [-1.229, 0.7, -9.874], [-1.28, 5.063, -9.869], [-5.044, -1.407, -9.872], [-2.481, 2.9, -9.872], [-3.764, 0.771, -9.877], [-2.523, -1.453, -8.497], [-1.248, 0.716, -8.494], [-3.769, 0.746, -8.498], [-5.027, 2.908, -8.475], [-5.025, -1.442, -8.447], [-2.506, 2.9, -8.448], [-1.257, 5.087, -8.445], [-5.029, 1.458, -7.962], [-5.028, -2.908, -7.97], [-2.507, 1.449, -7.96], [-3.771, 3.633, -7.966], [-3.773, -0.712, -7.961], [-1.257, -0.73, -7.956], [-1.254, 3.636, -7.936], [-3.769, -0.716, -6.42], [-2.512, 1.453, -6.421], [-5.027, -2.91, -6.421], [-1.254, -0.726, -6.417], [-3.774, 3.634, -6.42], [-5.032, 1.459, -6.418], [-1.253, 3.637, -6.408], [0.008, 0.002, -5.9], [-3.77, -2.176, -5.909], [-1.251, 2.179, -5.904], [-3.769, 2.183, -5.906], [-5.028, 0.004, -5.904], [-2.512, 4.362, -5.903], [-2.507, 0.004, -5.902], [-3.771, -2.182, -4.365], [0.007, -0.002, -4.36], [-2.512, 0.002, -4.36], [-2.51, 4.357, -4.364], [-5.028, -0.0, -4.361], [-1.252, 2.178, -4.364], [-3.77, 2.178, -4.365], [-5.03, -1.457, -3.85], [-1.254, 5.086, -3.849], [-3.772, 0.728, -3.847], [-5.029, 2.905, -3.85], [-1.25, 0.727, -3.848], [-2.512, 2.905, -3.852], [-2.51, -1.456, -3.853], [-5.036, -1.454, -2.313], [-1.259, 5.088, -2.313], [-3.777, 0.727, -2.313], [-5.036, 2.907, -2.313], [-1.259, 0.727, -2.313], [-2.518, 2.907, -2.313], [-2.518, -1.454, -2.313], [-3.777, -0.727, -1.799], [-5.036, 1.454, -1.799], [-2.518, 1.454, -1.799], [-3.777, 3.634, -1.799], [-5.036, -2.907, -1.799], [-1.259, 3.634, -1.799], [-1.259, -0.727, -1.799], [-3.777, -0.727, -0.257], [-5.036, 1.454, -0.257], [-2.518, 1.454, -0.257], [-3.777, 3.634, -0.257], [-5.036, -2.907, -0.257], [-1.259, 3.634, -0.257], [-1.259, -0.727, -0.257], [-2.518, 0.0, 0.257], [-3.777, 2.18, 0.257], [-1.259, 2.18, 0.257], [-2.518, 4.361, 0.257], [-3.777, -2.18, 0.257], [-5.036, 0.0, 0.257], [-1.259, 6.541, 0.257], [-2.518, 0.0, 1.799], [-3.777, 2.18, 1.799], [-1.259, 2.18, 1.799], [-2.518, 4.361, 1.799], [-3.777, -2.18, 1.799], [-5.036, 0.0, 1.799], [-1.259, 6.541, 1.799], [-1.259, 0.727, 2.313], [-2.518, 2.907, 2.313], [-5.036, -1.454, 2.313], [-1.259, 5.088, 2.313], [-2.518, -1.454, 2.313], [-3.777, 0.727, 2.313], [-5.036, 2.907, 2.313], [-1.253, 0.725, 3.853], [-2.512, 2.906, 3.847], [-5.029, -1.461, 3.849], [-1.257, 5.086, 3.852], [-2.511, -1.455, 3.853], [-3.771, 0.725, 3.851], [-5.033, 2.907, 3.848], [-5.031, 1.453, 4.361], [-5.03, -2.909, 4.365], [-2.514, 1.454, 4.364], [-1.251, 3.629, 4.363], [-3.772, 3.63, 4.362], [-3.773, -0.73, 4.36], [-1.254, -0.728, 4.364], [-2.516, 1.45, 5.906], [-3.775, 3.624, 5.904], [-1.257, 3.626, 5.907], [-5.034, 1.448, 5.902], [-5.032, -2.915, 5.906], [-3.774, -0.731, 5.902], [-1.256, -0.736, 5.905], [-5.034, -0.004, 6.415], [-2.51, -0.005, 6.424], [-1.255, 2.169, 6.422], [0.002, -0.007, 6.417], [-3.769, -2.186, 6.423], [-2.519, 4.349, 6.42], [-3.779, 2.174, 6.421], [-5.031, -0.006, 7.943], [-2.514, -0.003, 7.969], [-2.519, 4.351, 7.957], [-3.767, -2.18, 7.963], [-1.257, 2.174, 7.969], [-3.786, 2.177, 7.96], [-1.264, 6.535, 7.96], [-5.024, -1.458, 8.452], [-3.778, 0.728, 8.45], [-1.263, 5.074, 8.44], [-1.254, 0.721, 8.475], [-2.501, -1.456, 8.498], [-5.049, 2.91, 8.49], [-2.524, 2.892, 8.495], [-2.479, -1.451, 9.876], [-3.817, 0.738, 9.872], [-1.245, 5.06, 9.866], [-5.012, -1.428, 9.878], [-5.069, 2.932, 9.87], [-2.532, 2.874, 9.876], [-1.258, 0.728, 9.937], [-5.039, 0.005, 10.803], [-4.896, -2.932, 11.186], [-2.571, 1.587, 11.187], [-1.351, -0.838, 11.189], [-3.778, 3.632, 12.351], [-1.191, 3.241, 12.818], [-3.467, -0.47, 12.82], [-5.413, 1.594, 12.822], [-1.26, 0.726, 13.335], [-2.461, 4.758, 14.085], [-4.15, -2.33, 14.088], [-3.462, 1.931, 14.087], [-5.036, -0.002, 14.792], [-5.976, 2.352, 15.397], [-2.525, -0.363, 15.398], [-1.567, 2.367, 15.398], [-3.778, 3.632, 16.075], [-3.771, 1.1, 16.778], [-1.586, 4.903, 16.778], [-4.714, -1.648, 16.778], [-1.26, 0.724, 17.439], [-2.192, 3.086, 18.094], [-5.041, 2.531, 18.096], [-2.837, -1.265, 18.098], [-5.037, -0.004, 18.802], [-5.027, -2.548, 19.479], [-2.836, 1.274, 19.476], [-2.207, 5.622, 19.478], [-3.778, 3.629, 20.083], [-3.408, -0.584, 20.789], [-1.319, 3.235, 20.786], [-5.346, 1.695, 20.792]]}, "structure_relaxed_in_r2scan": {"lattice_angstrom": [[-1.259, 6.541, 0.0], [-5.035, -4.361, 0.0], [-2.523, 0.067, 34.862]], "species": ["Si", "V", "V", "V", "Si", "V", "V", "V", "Si", "O", "O", "O", "O", "O", "O", "O", "C", "C", "C", "C", "C", "C", "C", "C", "C", "C", "C", "C", "C", "C", "C", "C", "C", "C", "C", "C", "C", "C", "C", "C", "C", "C", "C", "C", "C", "C", "C", "C", "C", "C", "C", "C", "C", "C", "C", "C", "C", "C", "C", "C", "C", "C", "C", "C", "C", "C", "C", "C", "C", "C", "C", "C", "C", "C", "C", "C", "C", "C", "C", "C", "C", "C", "C", "C", "C", "C", "C", "C", "C", "C", "C", "C", "C", "C", "C", "C", "C", "C", "C", "C", "C", "C", "C", "C", "C", "C", "C", "C", "C", "C", "C", "C", "C", "C", "C", "C", "C", "C", "C", "C", "C", "C", "C", "C", "C", "C", "C", "C", "C", "C", "C", "C", "C", "C", "C", "C", "C", "C", "C", "C", "C", "C", "O", "O", "O", "O", "O", "O", "O", "Si", "V", "V", "V", "Si", "V", "V", "V", "Si", "V", "V", "V", "Si", "V", "V", "V", "Si", "V", "V", "V", "Si", "V", "V", "V", "Si", "V", "V", "V", "Si", "V", "V", "V"], "cartesian_positions_angstrom": [[-5.029, 2.896, -13.343], [-5.071, 0.368, -12.815], [-0.911, 2.008, -12.815], [-2.817, 4.144, -12.837], [-2.516, -0.008, -12.354], [-0.145, 0.036, -11.214], [-3.75, 2.039, -11.212], [-3.671, -2.076, -11.21], [-1.265, 3.626, -10.791], [-5.041, 2.909, -9.96], [-2.565, -1.451, -9.861], [-1.249, 0.682, -9.866], [-1.287, 5.046, -9.868], [-5.065, -1.429, -9.868], [-2.483, 2.908, -9.867], [-3.758, 0.757, -9.866], [-2.547, -1.456, -8.5], [-1.261, 0.71, -8.504], [-3.782, 0.742, -8.504], [-5.046, 2.909, -8.499], [-5.045, -1.447, -8.46], [-2.524, 2.897, -8.459], [-1.281, 5.084, -8.457], [-5.049, 1.458, -7.981], [-5.043, -2.91, -7.981], [-2.522, 1.447, -7.965], [-3.79, 3.629, -7.978], [-3.791, -0.72, -7.965], [-1.278, -0.732, -7.962], [-1.271, 3.631, -7.946], [-3.789, -0.727, -6.426], [-2.525, 1.449, -6.424], [-5.041, -2.912, -6.43], [-1.274, -0.733, -6.422], [-3.795, 3.629, -6.427], [-5.048, 1.456, -6.428], [-1.27, 3.631, -6.415], [-0.012, -0.002, -5.915], [-3.789, -2.183, -5.909], [-1.265, 2.174, -5.911], [-3.788, 2.177, -5.913], [-5.045, -0.0, -5.909], [-2.532, 4.355, -5.909], [-2.53, -0.004, -5.909], [-3.785, -2.18, -4.369], [-0.009, -0.001, -4.373], [-2.525, 0.001, -4.369], [-2.53, 4.362, -4.37], [-5.045, 0.002, -4.369], [-1.265, 2.182, -4.371], [-3.782, 2.182, -4.371], [-5.042, -1.453, -3.854], [-1.27, 5.088, -3.854], [-3.785, 0.728, -3.856], [-5.044, 2.906, -3.857], [-1.265, 0.728, -3.856], [-2.524, 2.909, -3.854], [-2.528, -1.453, -3.854], [-5.036, -1.454, -2.313], [-1.259, 5.088, -2.313], [-3.777, 0.727, -2.313], [-5.036, 2.907, -2.313], [-1.259, 0.727, -2.313], [-2.518, 2.907, -2.313], [-2.518, -1.454, -2.313], [-3.777, -0.727, -1.799], [-5.036, 1.454, -1.799], [-2.518, 1.454, -1.799], [-3.777, 3.634, -1.799], [-5.036, -2.907, -1.799], [-1.259, 3.634, -1.799], [-1.259, -0.727, -1.799], [-3.777, -0.727, -0.257], [-5.036, 1.454, -0.257], [-2.518, 1.454, -0.257], [-3.777, 3.634, -0.257], [-5.036, -2.907, -0.257], [-1.259, 3.634, -0.257], [-1.259, -0.727, -0.257], [-2.518, 0.0, 0.257], [-3.777, 2.18, 0.257], [-1.259, 2.18, 0.257], [-2.518, 4.361, 0.257], [-3.777, -2.18, 0.257], [-5.036, 0.0, 0.257], [-1.259, 6.541, 0.257], [-2.518, 0.0, 1.799], [-3.777, 2.18, 1.799], [-1.259, 2.18, 1.799], [-2.518, 4.361, 1.799], [-3.777, -2.18, 1.799], [-5.036, 0.0, 1.799], [-1.259, 6.541, 1.799], [-1.259, 0.727, 2.313], [-2.518, 2.907, 2.313], [-5.036, -1.454, 2.313], [-1.259, 5.088, 2.313], [-2.518, -1.454, 2.313], [-3.777, 0.727, 2.313], [-5.036, 2.907, 2.313], [-1.262, 0.726, 3.856], [-2.516, 2.909, 3.855], [-5.032, -1.454, 3.856], [-1.259, 5.086, 3.853], [-2.518, -1.454, 3.855], [-3.776, 0.727, 3.854], [-5.038, 2.91, 3.855], [-5.036, 1.455, 4.366], [-5.039, -2.908, 4.373], [-2.519, 1.456, 4.371], [-1.256, 3.632, 4.371], [-3.777, 3.632, 4.369], [-3.773, -0.724, 4.372], [-1.258, -0.728, 4.368], [-2.514, 1.454, 5.913], [-3.777, 3.638, 5.91], [-1.257, 3.632, 5.911], [-5.037, 1.459, 5.907], [-5.029, -2.904, 5.914], [-3.771, -0.721, 5.909], [-1.256, -0.725, 5.909], [-5.032, 0.002, 6.413], [-2.509, 0.002, 6.427], [-1.254, 2.176, 6.426], [-0.003, 0.005, 6.428], [-3.771, -2.171, 6.424], [-2.517, 4.36, 6.424], [-3.776, 2.184, 6.422], [-5.037, 0.007, 7.944], [-2.514, 0.008, 7.978], [-2.513, 4.356, 7.965], [-3.767, -2.176, 7.962], [-1.256, 2.175, 7.978], [-3.781, 2.188, 7.964], [-1.26, 6.545, 7.98], [-5.024, -1.448, 8.453], [-3.782, 0.737, 8.458], [-1.262, 5.084, 8.463], [-1.257, 0.727, 8.5], [-2.498, -1.448, 8.496], [-5.042, 2.925, 8.506], [-2.52, 2.894, 8.506], [-2.475, -1.454, 9.857], [-3.814, 0.719, 9.867], [-1.24, 5.056, 9.871], [-5.013, -1.413, 9.868], [-5.053, 2.953, 9.867], [-2.544, 2.877, 9.868], [-1.26, 0.723, 9.962], [-5.036, 0.007, 10.792], [-4.896, -2.945, 11.215], [-2.552, 1.592, 11.213], [-1.371, -0.834, 11.211], [-3.785, 3.635, 12.356], [-1.229, 3.259, 12.817], [-3.483, -0.517, 12.837], [-5.388, 1.618, 12.819], [-1.27, 0.73, 13.345], [-2.459, 4.773, 14.076], [-4.166, -2.329, 14.085], [-3.451, 1.916, 14.072], [-5.041, 0.007, 14.81], [-5.974, 2.366, 15.397], [-2.544, -0.355, 15.385], [-1.599, 2.387, 15.4], [-3.78, 3.655, 16.094], [-3.771, 1.114, 16.776], [-1.586, 4.92, 16.761], [-4.713, -1.636, 16.757], [-1.264, 0.754, 17.432], [-2.201, 3.128, 18.103], [-5.052, 2.574, 18.088], [-2.851, -1.217, 18.107], [-5.042, 0.034, 18.77], [-5.019, -2.497, 19.479], [-2.848, 1.323, 19.466], [-2.188, 5.664, 19.464], [-3.781, 3.682, 20.054], [-3.398, -0.521, 20.78], [-1.328, 3.279, 20.787], [-5.372, 1.775, 20.791]]}}, {"contact_face": "(111)", "contact_strains_percent": [0.7, 0.7], "area_angstrom2": 38.4, "formula": "C154O14Si11V30", "electron_barrier_eV": 3.43, "hole_barrier_eV": 1.87, "interface_energy_J_per_m2": -4.54, "k_mesh": [6, 6, 1], "largest_force_eV_per_angstrom": 0.311, "relaxation_settled": true, "thickest_mixed_layer_angstrom": 0.0, "contact_atoms": 41, "contact_atoms_over_3.6_angstrom_from_the_semiconductors": 33, "structure_from_the_learned_potential": {"lattice_angstrom": [[-1.259, 6.541, 0.0], [-5.035, -4.361, 0.0], [-0.004, -2.905, 38.983]], "species": ["Si", "V", "V", "V", "Si", "V", "V", "V", "Si", "O", "O", "O", "O", "O", "O", "O", "C", "C", "C", "C", "C", "C", "C", "C", "C", "C", "C", "C", "C", "C", "C", "C", "C", "C", "C", "C", "C", "C", "C", "C", "C", "C", "C", "C", "C", "C", "C", "C", "C", "C", "C", "C", "C", "C", "C", "C", "C", "C", "C", "C", "C", "C", "C", "C", "C", "C", "C", "C", "C", "C", "C", "C", "C", "C", "C", "C", "C", "C", "C", "C", "C", "C", "C", "C", "C", "C", "C", "C", "C", "C", "C", "C", "C", "C", "C", "C", "C", "C", "C", "C", "C", "C", "C", "C", "C", "C", "C", "C", "C", "C", "C", "C", "C", "C", "C", "C", "C", "C", "C", "C", "C", "C", "C", "C", "C", "C", "C", "C", "C", "C", "C", "C", "C", "C", "C", "C", "C", "C", "C", "C", "C", "C", "C", "C", "C", "C", "C", "C", "C", "C", "C", "C", "C", "C", "C", "C", "C", "C", "C", "C", "C", "C", "C", "C", "C", "C", "C", "C", "C", "C", "O", "O", "O", "O", "O", "O", "O", "Si", "V", "V", "V", "Si", "V", "V", "V", "Si", "V", "V", "V", "Si", "V", "V", "V", "Si", "V", "V", "V", "Si", "V", "V", "V", "Si", "V", "V", "V", "Si", "V", "V", "V"], "cartesian_positions_angstrom": [[-6.286, 2.189, -15.39], [-4.14, 0.88, -14.875], [-2.2, -1.192, -14.876], [-4.962, -1.835, -14.875], [-2.509, 2.914, -14.399], [-1.29, 0.873, -13.243], [-1.351, 4.991, -13.243], [-4.885, 2.881, -13.239], [-3.769, -0.715, -12.854], [0.008, 0.007, -11.994], [-1.258, 2.148, -11.928], [-2.477, 4.381, -11.931], [-3.745, -2.143, -11.925], [-3.801, 2.205, -11.929], [-5.01, -0.019, -11.923], [-2.542, 0.016, -11.926], [-1.264, 2.166, -10.549], [-2.499, 4.364, -10.552], [-3.785, 2.19, -10.551], [-6.294, 2.184, -10.527], [-3.767, -2.172, -10.499], [-5.027, -0.008, -10.499], [-2.524, -0.001, -10.5], [-2.519, 2.91, -10.028], [-1.249, 5.088, -10.023], [-1.261, 0.723, -10.013], [-5.035, 2.912, -10.018], [-5.035, -1.459, -9.998], [-3.773, 0.733, -9.996], [-2.507, -1.454, -10.004], [-2.518, 2.906, -8.48], [-5.04, 2.909, -8.466], [-1.252, 5.095, -8.469], [-1.258, 0.721, -8.464], [-5.038, -1.457, -8.46], [-3.781, 0.731, -8.46], [-2.509, -1.453, -8.472], [-1.263, 3.637, -7.955], [-5.04, -2.909, -7.948], [-5.033, 1.456, -7.946], [-2.517, 1.453, -7.953], [-3.776, 3.636, -7.956], [-1.256, -0.727, -7.949], [-3.774, -0.725, -7.949], [-5.036, -2.909, -6.41], [-1.252, -0.73, -6.414], [-2.511, 1.448, -6.412], [-3.775, 3.632, -6.415], [-3.77, -0.727, -6.408], [-5.032, 1.452, -6.413], [-1.254, 3.635, -6.415], [-3.774, -2.181, -5.9], [-2.509, -0.004, -5.896], [-1.256, 2.179, -5.899], [-3.773, 2.179, -5.9], [-2.516, 4.36, -5.9], [0.002, -0.003, -5.9], [-5.029, 0.0, -5.903], [-3.779, -2.178, -4.361], [-2.523, 4.36, -4.358], [-2.517, -0.001, -4.359], [-5.036, -0.002, -4.359], [-5.037, -4.356, -4.357], [-3.779, 2.182, -4.355], [-1.263, 2.186, -4.361], [-5.036, -1.457, -3.849], [-1.262, 5.088, -3.846], [-3.772, 0.726, -3.847], [-5.037, 2.914, -3.845], [-1.262, 0.732, -3.846], [-2.519, 2.909, -3.843], [-2.523, -1.455, -3.852], [-5.036, -1.454, -2.313], [-1.259, 5.088, -2.313], [-3.777, 0.727, -2.313], [-5.036, 2.907, -2.313], [-1.259, 0.727, -2.313], [-2.518, 2.907, -2.313], [-2.518, -1.454, -2.313], [-3.777, -0.727, -1.799], [-5.036, 1.454, -1.799], [-2.518, 1.454, -1.799], [-3.777, 3.634, -1.799], [-5.036, -2.907, -1.799], [-1.259, 3.634, -1.799], [-1.259, -0.727, -1.799], [-3.777, -0.727, -0.257], [-5.036, 1.454, -0.257], [-2.518, 1.454, -0.257], [-3.777, 3.634, -0.257], [-5.036, -2.907, -0.257], [-1.259, 3.634, -0.257], [-1.259, -0.727, -0.257], [-2.518, 0.0, 0.257], [-3.777, 2.18, 0.257], [-1.259, 2.18, 0.257], [-2.518, 4.361, 0.257], [-3.777, -2.18, 0.257], [-5.036, 0.0, 0.257], [-1.259, 6.541, 0.257], [-2.518, 0.0, 1.799], [-3.777, 2.18, 1.799], [-1.259, 2.18, 1.799], [-2.518, 4.361, 1.799], [-3.777, -2.18, 1.799], [-5.036, 0.0, 1.799], [-1.259, 6.541, 1.799], [-1.259, 0.727, 2.313], [-2.518, 2.907, 2.313], [-5.036, -1.454, 2.313], [-1.259, 5.088, 2.313], [-2.518, -1.454, 2.313], [-3.777, 0.727, 2.313], [-5.036, 2.907, 2.313], [-1.263, 0.725, 3.848], [-2.519, 2.907, 3.848], [-5.046, -1.452, 3.85], [-1.262, 5.088, 3.852], [-2.52, -1.453, 3.847], [-3.777, 0.728, 3.844], [-5.036, 2.909, 3.85], [-3.778, -0.726, 4.356], [-5.035, 1.455, 4.361], [-1.269, 3.633, 4.364], [-3.775, 3.636, 4.358], [-2.522, 1.454, 4.361], [-5.038, -2.91, 4.365], [-1.264, -0.727, 4.362], [-2.521, 1.456, 5.904], [-1.264, 3.636, 5.899], [-1.26, -0.721, 5.9], [-5.043, 1.452, 5.904], [-3.777, -0.721, 5.9], [-5.036, -2.906, 5.909], [-3.778, 3.638, 5.902], [-2.516, 0.001, 6.416], [-1.261, 2.184, 6.414], [-2.514, 4.367, 6.41], [-3.782, 2.184, 6.422], [-5.041, -0.003, 6.415], [-3.778, -2.173, 6.419], [-1.262, 6.543, 6.419], [-1.264, 2.183, 7.952], [-2.518, -0.002, 7.952], [-2.522, 4.364, 7.948], [-3.776, 2.182, 7.961], [-5.039, 0.002, 7.952], [-3.782, -2.18, 7.955], [-1.259, 6.545, 7.956], [-2.523, -1.46, 8.463], [-1.256, 0.73, 8.463], [-5.04, -1.453, 8.467], [-3.778, 0.728, 8.463], [-1.263, 5.09, 8.469], [-5.038, 2.908, 8.47], [-2.517, 2.908, 8.467], [-2.515, -1.457, 10.0], [-3.785, 0.729, 10.0], [-1.255, 0.736, 9.999], [-5.039, -1.448, 10.017], [-2.51, 2.906, 10.013], [-1.267, 5.09, 10.02], [-5.038, 2.909, 10.022], [-1.266, -0.717, 10.492], [-2.522, 1.452, 10.489], [-3.769, -0.73, 10.49], [-1.262, 3.635, 10.532], [-3.762, 3.622, 10.543], [-5.033, -2.888, 10.543], [-5.054, 1.452, 10.547], [-1.266, -0.691, 11.918], [-2.535, 1.438, 11.916], [-5.036, -2.856, 11.92], [-3.752, 3.617, 11.923], [-5.068, 1.434, 11.925], [-3.752, -0.738, 11.918], [-1.255, 3.641, 11.995], [-2.52, 0.004, 12.844], [-1.166, 5.202, 13.241], [-4.992, -1.589, 13.244], [-2.663, 2.945, 13.239], [-5.037, 2.914, 14.401], [-4.084, 0.479, 14.869], [-2.144, -1.583, 14.873], [-1.324, 1.13, 14.877], [-1.26, 3.641, 15.388], [-3.406, 2.337, 16.139], [-4.092, -1.927, 16.141], [-1.315, 6.152, 16.144], [-2.518, 0.007, 16.847], [-0.949, 2.001, 17.451], [-2.834, 4.196, 17.452], [-5.025, 0.369, 17.45], [-5.035, 2.915, 18.129], [-0.93, -0.536, 18.83], [-2.837, 1.656, 18.83], [-3.778, -1.094, 18.833], [-1.257, 3.644, 19.492], [-4.713, 1.271, 20.149], [-0.322, 1.284, 20.151], [-3.766, 4.017, 20.149], [-2.515, 0.01, 20.854], [-4.713, -1.269, 21.53], [-1.564, 5.287, 21.531], [-2.518, 2.553, 21.53], [-5.031, 2.918, 22.138], [-2.2, -1.69, 22.839], [-4.14, 0.593, 22.843], [-1.197, 1.13, 22.842]]}, "structure_relaxed_in_r2scan": {"lattice_angstrom": [[-1.259, 6.541, 0.0], [-5.035, -4.361, 0.0], [0.013, -2.966, 38.984]], "species": ["Si", "V", "V", "V", "Si", "V", "V", "V", "Si", "O", "O", "O", "O", "O", "O", "O", "C", "C", "C", "C", "C", "C", "C", "C", "C", "C", "C", "C", "C", "C", "C", "C", "C", "C", "C", "C", "C", "C", "C", "C", "C", "C", "C", "C", "C", "C", "C", "C", "C", "C", "C", "C", "C", "C", "C", "C", "C", "C", "C", "C", "C", "C", "C", "C", "C", "C", "C", "C", "C", "C", "C", "C", "C", "C", "C", "C", "C", "C", "C", "C", "C", "C", "C", "C", "C", "C", "C", "C", "C", "C", "C", "C", "C", "C", "C", "C", "C", "C", "C", "C", "C", "C", "C", "C", "C", "C", "C", "C", "C", "C", "C", "C", "C", "C", "C", "C", "C", "C", "C", "C", "C", "C", "C", "C", "C", "C", "C", "C", "C", "C", "C", "C", "C", "C", "C", "C", "C", "C", "C", "C", "C", "C", "C", "C", "C", "C", "C", "C", "C", "C", "C", "C", "C", "C", "C", "C", "C", "C", "C", "C", "C", "C", "C", "C", "C", "C", "C", "C", "C", "C", "O", "O", "O", "O", "O", "O", "O", "Si", "V", "V", "V", "Si", "V", "V", "V", "Si", "V", "V", "V", "Si", "V", "V", "V", "Si", "V", "V", "V", "Si", "V", "V", "V", "Si", "V", "V", "V", "Si", "V", "V", "V"], "cartesian_positions_angstrom": [[-6.308, 2.188, -15.402], [-4.131, 0.895, -14.874], [-2.226, -1.24, -14.9], [-5.005, -1.824, -14.878], [-2.523, 2.912, -14.408], [-1.289, 0.865, -13.27], [-1.371, 4.98, -13.269], [-4.897, 2.865, -13.276], [-3.773, -0.721, -12.845], [0.002, -0.005, -12.021], [-1.277, 2.147, -11.926], [-2.478, 4.356, -11.92], [-3.761, -2.144, -11.93], [-3.795, 2.216, -11.926], [-5.012, -0.029, -11.925], [-2.552, -0.006, -11.92], [-1.266, 2.158, -10.563], [-2.499, 4.36, -10.558], [-3.791, 2.194, -10.562], [-6.294, 2.176, -10.552], [-3.774, -2.179, -10.516], [-5.034, -0.012, -10.512], [-2.526, -0.005, -10.507], [-2.518, 2.903, -10.031], [-1.251, 5.085, -10.028], [-1.26, 0.716, -10.028], [-5.042, 2.91, -10.027], [-5.039, -1.466, -10.014], [-3.782, 0.73, -10.014], [-2.513, -1.461, -10.012], [-2.517, 2.903, -8.487], [-5.041, 2.904, -8.478], [-1.256, 5.087, -8.481], [-1.257, 0.719, -8.479], [-5.043, -1.462, -8.476], [-3.779, 0.726, -8.475], [-2.513, -1.458, -8.474], [-1.26, 3.631, -7.964], [-5.037, -2.914, -7.962], [-5.037, 1.451, -7.96], [-2.517, 1.451, -7.968], [-3.776, 3.629, -7.968], [-1.254, -0.732, -7.962], [-3.779, -0.734, -7.964], [-5.036, -2.909, -6.422], [-1.264, -0.727, -6.422], [-2.517, 1.452, -6.425], [-3.781, 3.634, -6.424], [-3.777, -0.728, -6.423], [-5.037, 1.459, -6.419], [-1.26, 3.634, -6.421], [-3.779, -2.181, -5.906], [-2.52, 0.001, -5.906], [-1.259, 2.178, -5.91], [-3.774, 2.181, -5.908], [-2.519, 4.36, -5.911], [-0.006, -0.001, -5.909], [-5.035, 0.002, -5.912], [-3.777, -2.179, -4.365], [-2.518, 4.359, -4.369], [-2.517, 0.001, -4.366], [-5.038, 0.002, -4.37], [-5.037, -4.36, -4.368], [-3.776, 2.183, -4.366], [-1.26, 2.184, -4.369], [-5.036, -1.452, -3.855], [-1.262, 5.088, -3.854], [-3.778, 0.727, -3.856], [-5.037, 2.908, -3.854], [-1.259, 0.731, -3.855], [-2.517, 2.907, -3.853], [-2.515, -1.454, -3.855], [-5.036, -1.454, -2.313], [-1.259, 5.088, -2.313], [-3.777, 0.727, -2.313], [-5.036, 2.907, -2.313], [-1.259, 0.727, -2.313], [-2.518, 2.907, -2.313], [-2.518, -1.454, -2.313], [-3.777, -0.727, -1.799], [-5.036, 1.454, -1.799], [-2.518, 1.454, -1.799], [-3.777, 3.634, -1.799], [-5.036, -2.907, -1.799], [-1.259, 3.634, -1.799], [-1.259, -0.727, -1.799], [-3.777, -0.727, -0.257], [-5.036, 1.454, -0.257], [-2.518, 1.454, -0.257], [-3.777, 3.634, -0.257], [-5.036, -2.907, -0.257], [-1.259, 3.634, -0.257], [-1.259, -0.727, -0.257], [-2.518, 0.0, 0.257], [-3.777, 2.18, 0.257], [-1.259, 2.18, 0.257], [-2.518, 4.361, 0.257], [-3.777, -2.18, 0.257], [-5.036, 0.0, 0.257], [-1.259, 6.541, 0.257], [-2.518, 0.0, 1.799], [-3.777, 2.18, 1.799], [-1.259, 2.18, 1.799], [-2.518, 4.361, 1.799], [-3.777, -2.18, 1.799], [-5.036, 0.0, 1.799], [-1.259, 6.541, 1.799], [-1.259, 0.727, 2.313], [-2.518, 2.907, 2.313], [-5.036, -1.454, 2.313], [-1.259, 5.088, 2.313], [-2.518, -1.454, 2.313], [-3.777, 0.727, 2.313], [-5.036, 2.907, 2.313], [-1.257, 0.729, 3.855], [-2.515, 2.909, 3.855], [-5.033, -1.452, 3.855], [-1.257, 5.086, 3.853], [-2.516, -1.454, 3.856], [-3.773, 0.726, 3.856], [-5.036, 2.906, 3.856], [-3.774, -0.727, 4.372], [-5.034, 1.452, 4.368], [-1.256, 3.634, 4.37], [-3.776, 3.633, 4.367], [-2.515, 1.456, 4.37], [-5.033, -2.906, 4.371], [-1.255, -0.726, 4.365], [-2.515, 1.452, 5.911], [-1.261, 3.632, 5.909], [-1.252, -0.731, 5.906], [-5.031, 1.452, 5.912], [-3.77, -0.727, 5.915], [-5.028, -2.909, 5.915], [-3.772, 3.633, 5.908], [-2.507, -0.002, 6.424], [-1.254, 2.178, 6.421], [-2.516, 4.359, 6.429], [-3.771, 2.182, 6.424], [-5.035, -0.004, 6.421], [-3.769, -2.181, 6.428], [-1.254, 6.537, 6.43], [-1.254, 2.18, 7.962], [-2.521, 0.0, 7.964], [-2.511, 4.356, 7.97], [-3.771, 2.18, 7.967], [-5.034, 0.002, 7.963], [-3.778, -2.18, 7.971], [-1.251, 6.544, 7.973], [-2.514, -1.458, 8.475], [-1.255, 0.726, 8.475], [-5.036, -1.447, 8.481], [-3.779, 0.73, 8.483], [-1.256, 5.086, 8.482], [-5.026, 2.908, 8.489], [-2.508, 2.903, 8.486], [-2.516, -1.461, 10.012], [-3.783, 0.729, 10.02], [-1.257, 0.736, 10.014], [-5.035, -1.445, 10.03], [-2.511, 2.906, 10.036], [-1.27, 5.089, 10.029], [-5.04, 2.91, 10.032], [-1.265, -0.718, 10.511], [-2.521, 1.451, 10.518], [-3.77, -0.728, 10.513], [-1.257, 3.64, 10.556], [-3.765, 3.618, 10.564], [-5.032, -2.886, 10.566], [-5.057, 1.453, 10.558], [-1.282, -0.694, 11.924], [-2.535, 1.424, 11.934], [-5.017, -2.866, 11.93], [-3.758, 3.598, 11.928], [-5.076, 1.461, 11.921], [-3.742, -0.714, 11.925], [-1.26, 3.645, 12.024], [-2.519, -0.0, 12.848], [-1.146, 5.204, 13.271], [-5.004, -1.581, 13.274], [-2.657, 2.959, 13.28], [-5.03, 2.917, 14.413], [-4.069, 0.53, 14.903], [-2.164, -1.606, 14.88], [-1.289, 1.112, 14.882], [-1.247, 3.642, 15.406], [-3.389, 2.343, 16.144], [-4.106, -1.908, 16.134], [-1.318, 6.141, 16.139], [-2.512, 0.001, 16.873], [-0.915, 1.983, 17.465], [-2.841, 4.182, 17.464], [-5.008, 0.365, 17.447], [-5.033, 2.895, 18.157], [-0.933, -0.552, 18.821], [-2.844, 1.646, 18.818], [-3.783, -1.105, 18.84], [-1.254, 3.615, 19.495], [-4.698, 1.223, 20.171], [-0.315, 1.24, 20.168], [-3.759, 3.974, 20.15], [-2.51, -0.026, 20.833], [-4.701, -1.314, 21.525], [-1.591, 5.246, 21.525], [-2.534, 2.503, 21.542], [-5.03, 2.866, 22.117], [-2.176, -1.768, 22.856], [-4.153, 0.523, 22.846], [-1.188, 1.086, 22.849]]}}], "notes_on_the_results": {"notes": ["the search could add or remove atoms at the chemical potentials given, as if from a reservoir, and the interface energy includes what that gained; had the two crystals been their only source, with pure elements left over, the same cells would give −4.30 J/m², or less if those elements reacted in turn"]}, "run_times": ["structure search with the learned potential PET-MAD, 2 runs (181 to 209 atoms): 1,057 to 1,577 s each on 16 vCPUs (AMD EPYC, Intel Xeon).", "r²SCAN relaxation in our DFT code, 2 runs (181 to 209 atoms): 278 to 289 s each on 16 vCPUs (Intel Xeon).", "r²SCAN single point in our DFT code, 2 runs (181 to 209 atoms): 1,234 to 1,392 s each on 16 vCPUs (AMD EPYC)."]}